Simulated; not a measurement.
{"formula": "Ni9GeAs2", "space_group": "P4/mmm", "property": "relaxed structure and formation energy", "method": {"name": "r²SCAN", "program": "dft", "known_error": "On alloys and other crystals with few anions or none in our tests, it missed measured formation enthalpies by 0.05 eV per atom and volumes by 1.5% on average. Its competing phases and elements may have used any of our builds. Put on one zero, their energies agreed within 0.13 meV per atom in nine of ten, but about one magnetic run in fifty ended in another state."}, "notes": ["A learned potential took the relaxation's first steps, and DFT finished it. No distortion of lower symmetry was looked for, except any that an order of spins or orbitals brings, so the crystal may be unstable against one.", "The hull is built from a list of measured and predicted phases of these elements, in the same method. Most of those were relaxed by a learned potential and then loosely by DFT, which in a few left the potential's cell as it was.", "In our tests the cohesive energies of 22 transition metals missed by 0.4 eV per atom on average, and a compound carries its elements' errors in proportion.", "The states at the Fermi level are averaged over about 0.1 eV.", "A label such as Ni1 counts that element's sites, in the structure's order.", "The formation energy is relative to ferromagnetic fcc Ni, diamond Ge and black As (not its usual form).", "Our list of phases has no other structure of this formula, so none was compared."], "structure": {"cell": {"a": 3.545, "c": 10.635}, "sites": [["Ni", "1a", 0, 0, 0], ["Ni", "2e", 0, 0.5, 0.5], ["Ni", "2g", 0, 0, 0.3341], ["Ni", "4i", 0, 0.5, 0.1662], ["Ge", "1c", 0.5, 0.5, 0], ["As", "2h", 0.5, 0.5, 0.3316]], "relaxed_in": "r²SCAN", "before_relaxation": {"source": "a calculated one from the Alexandria database", "space_group": "P4/mmm", "cell": {"a": 3.588, "c": 10.749}, "sites": [["Ni", "1a", 0, 0, 0], ["Ni", "2e", 0, 0.5, 0.5], ["Ni", "2g", 0, 0, 0.3341], ["Ni", "4i", 0, 0.5, 0.1663], ["Ge", "1c", 0.5, 0.5, 0], ["As", "2h", 0.5, 0.5, 0.3317]]}}, "values": {"formation_energy_eV_per_atom": -0.159, "energy_above_hull_meV_per_atom": 49, "cohesive_energy_eV_per_atom": 4.45, "band_gap_eV": 0.0, "states_at_fermi_level_per_eV_per_atom": 0.7, "unenhanced_sommerfeld_coefficient_mJ_per_K2_per_mol_of_atoms": 1.66, "density_g_per_cm3": 9.33, "volume_Å3_per_atom": 11.14, "magnetic_order": "none", "dimensions_of_bonding": 3, "is_polar": false, "nearest_neighbours_Å": {"Ni–As": 2.5, "Ni–Ge": 2.5, "Ni–Ni": 2.5}, "neighbours": {"Ni1": "8 Ni at 2.50 Å and 4 Ge at 2.51 Å [cuboctahedron]", "Ni2": "8 Ni (4 at 2.50 and 4 at 2.51 Å) and 4 As at 2.52 Å", "Ni3": "8 Ni (4 at 2.50 and 4 at 2.52 Å) and 4 As at 2.51 Å", "Ni4": "2 As at 2.50 Å, 8 Ni (2 at 2.50, 4 at 2.51 and 2 at 2.52 Å) and 2 Ge at 2.50 Å", "Ge": "12 Ni (8 at 2.50 and 4 at 2.51 Å) [cuboctahedron]", "As": "12 Ni (4 at 2.50, 4 at 2.51 and 4 at 2.52 Å) [AsNi₁₂ cuboctahedron]"}, "shortest_distances_of_other_pairs_Å": {"Ge–Ge": 3.54}, "lowest_mixture_of_other_formulas": [{"formula": "Ni12As5", "space_group": "I4/m", "share_of_atoms": 0.567, "formation_energy_eV_per_atom": -0.224, "structure_is_by_analogy": true}, {"formula": "Ni3Ge", "space_group": "Pm-3m", "share_of_atoms": 0.333, "formation_energy_eV_per_atom": -0.244, "structure_is_from": "the Materials Project"}, {"formula": "Ni", "share_of_atoms": 0.1}], "energy_above_that_mixture_meV_per_atom": 49}, "notes_on_the_results": {"notes": ["Through their 4 As, Ni2 and Ni3 each share edges with 12 Ni, and corners with 20 Ni (Ni–As–Ni 119 to 179°). Through its 2 As, Ni4 shares edges with 3 Ni, and corners with 16 Ni (Ni–As–Ni 60 to 179°). That count leaves out Ge.", "The relaxed crystal is itself among the listed phases, one from Alexandria.", "No lower state came from starting with parallel or opposed spins. The relaxation ended with a net 0.09 μB in its cell of 12 atoms, which counts as only a trace, so the final run had no spin."]}, "run_times": {"relaxation_and_ground_state": ["The learned potential PET-OMat, first guess at the structure, which DFT may not use (12 atoms): 13 s on 4 vCPUs (AMD EPYC).", "r²SCAN single point, 9 runs (12 atoms): from 13 s (256 k-points, light settings) to 71 s (256 k-points, spin-polarised, light settings) on 4 vCPUs (Intel Xeon), summing to 6.2 min.", "r²SCAN single point, 2 runs (24 atoms, 128 k-points, spin-polarised, light settings): 13 to 74 s each on 16 vCPUs.", "r²SCAN relaxation, 2 runs (12 atoms, 288 k-points, spin-polarised): 60 s (9 steps) and 93 s (7 steps) on 16 vCPUs (Intel Xeon).", "r²SCAN single point with band energies (12 atoms, 324 k-points, bands at 164 k-points): 18 s on 16 vCPUs (Intel Xeon).", "Together these used 95 vCPU-minutes."]}}